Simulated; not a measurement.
{"material": "amorphous Y₀.₉Ta₀.₁O₁.₆ on monolayer MoSe₂", "family": "amorphous insulators on monolayer channels", "design": {"channel": "MoSe2", "host": "Y", "guest": "Ta", "share": 0.1, "nitrogen": 0}, "what": "one cell of amorphous Y₀.₉Ta₀.₁O₁.₆", "formula": "Ta4Y34O61", "method": "Quenched from the melt with the learned potential PET-MAD, which also gave the vibrations, and relaxed with its cell in r²SCAN (our DFT code). The gap with vibrations is from one snapshot, so its difference from the gap at rest is noisy. A gap is at Γ. It passes over one filled level for every 20 anions, and up to as many empty ones that are spread over fewer than ten atoms. The optical permittivity is from r²SCAN in VASP.", "check_against_measurements": {"summary": "This method failed its check, against 20 barriers for holes by photoemission on MoS₂ and WS₂ of one or more layers. A change of insulator was 1.31 eV off (root mean square), where 0.5 was allowed and predicting no change gives 1.28. The values were 1.0 eV off, and the worst, one each of TiO₂ and ZnO, 2.5 eV. Three changes of channel on silica were 0.95 eV off, against 0.57. Six conduction edges by internal photoemission were from 0.4 eV too low to 1.4 eV too high. These figures are from before hydrogen was tethered to the anions in the melt. The channel's gap, which the barrier for electrons subtracts, is unchecked, as are the density, the permittivity and the bonds.", "properties": {}}, "caveats": ["By our own rule, a cell is partly crystallised if its cations' strongest Bragg peak is over half a perfect crystal's. Glassy ones have 0.15 to 0.4 of it, and some lie between.", "The hybrid's gaps of these glasses can miss those of real films by about 2 eV either way. Silica's is 9.9 eV against a measured 8.9 (Afanas'ev and Stesmans, 2000)."], "quench_ps": 13.8, "partly_crystallised": false, "density_g_cm3": 5.26, "optical_permittivity_zz": 3.758, "gap_ev": {"r2scan": 4.166, "hse06": 5.17, "dielectric_dependent_pbe0": 6.055, "dielectric_dependent_pbe0_with_vibrations": 5.757}, "cations": {"Ta": {"anions_around": 5.25, "median_bond_angstrom": 1.965}, "Y": {"anions_around": 6.441, "median_bond_angstrom": 2.291}}, "largest_force_left_ev_angstrom": 0.041, "structure_from_learned_potential": {"lattice_angstrom": [[11.426, 0.0, 0.0], [0.0, 11.426, 0.0], [0.0, 0.0, 11.426]], "sites_fractional": [["O", 0.2627, 0.0691, 0.2488], ["Y", 0.0087, 0.2727, 0.5385], ["Y", 0.3221, 0.729, 0.3857], ["O", 0.6903, 0.4236, 0.9334], ["O", 0.7388, 0.8272, 0.6293], ["O", 0.6678, 0.8683, 0.9861], ["O", 0.5489, 0.1722, 0.1782], ["Y", 0.4642, 0.2882, 0.3094], ["O", 0.6915, 0.6166, 0.4708], ["O", 0.3658, 0.3817, 0.5401], ["Y", 0.2967, 0.0468, 0.4608], ["O", 0.1157, 0.6994, 0.7963], ["O", 0.9404, 0.905, 0.768], ["O", 0.3958, 0.7712, 0.8446], ["O", 0.5315, 0.4355, 0.1912], ["Y", 0.0362, 0.5301, 0.7127], ["O", 0.4628, 0.1351, 0.4235], ["O", 0.4735, 0.9339, 0.1024], ["Y", 0.7644, 0.6326, 0.6505], ["O", 0.3472, 0.9229, 0.6474], ["O", 0.1617, 0.1956, 0.449], ["Y", 0.6182, 0.5946, 0.285], ["O", 0.2396, 0.7169, 0.5762], ["O", 0.6785, 0.011, 0.435], ["Y", 0.7487, 0.3993, 0.4994], ["O", 0.6818, 0.0185, 0.7881], ["O", 0.1313, 0.4094, 0.5969], ["O", 0.0422, 0.3899, 0.3505], ["Y", 0.5376, 0.4928, 0.8322], ["Y", 0.0693, 0.8168, 0.6438], ["Y", 0.2596, 0.6215, 0.9067], ["Y", 0.7609, 0.8537, 0.8199], ["O", 0.9968, 0.0092, 0.9871], ["O", 0.9499, 0.6726, 0.6122], ["O", 0.1996, 0.5949, 0.309], ["O", 0.1688, 0.9488, 0.7925], ["O", 0.7847, 0.4751, 0.3085], ["Y", 0.7772, 0.8278, 0.1433], ["O", 0.0167, 0.2801, 0.1373], ["O", 0.7003, 0.2318, 0.6308], ["O", 0.9284, 0.1532, 0.6643], ["Y", 0.0552, 0.3996, 0.9823], ["Ta", 0.3708, 0.7525, 0.6761], ["O", 0.8634, 0.2697, 0.4119], ["Y", 0.8017, 0.316, 0.7971], ["Y", 0.0274, 0.0904, 0.813], ["Y", 0.8875, 0.1407, 0.0603], ["O", 0.2886, 0.3526, 0.2657], ["Y", 0.7681, 0.0488, 0.6223], ["Y", 0.1494, 0.2104, 0.2608], ["O", 0.4797, 0.7312, 0.5601], ["Y", 0.5881, 0.043, 0.971], ["O", 0.181, 0.5322, 0.0664], ["O", 0.1869, 0.7731, 0.0413], ["Y", 0.0809, 0.6634, 0.1717], ["Y", 0.2205, 0.4416, 0.4255], ["O", 0.6437, 0.8048, 0.2881], ["O", 0.4306, 0.5661, 0.9846], ["O", 0.3882, 0.5789, 0.7172], ["O", 0.6414, 0.4806, 0.6648], ["Y", 0.8034, 0.5814, 0.9805], ["Y", 0.3517, 0.5264, 0.1706], ["O", 0.7195, 0.1855, 0.9671], ["Y", 0.0512, 0.8369, 0.9275], ["O", 0.144, 0.8271, 0.2731], ["Ta", 0.024, 0.9195, 0.3522], ["O", 0.9392, 0.501, 0.1288], ["Y", 0.5112, 0.7497, 0.0267], ["Y", 0.8086, 0.1048, 0.3323], ["Y", 0.4936, 0.53, 0.546], ["Ta", 0.3059, 0.0457, 0.7649], ["Y", 0.2788, 0.3405, 0.7157], ["Y", 0.753, 0.8208, 0.4407], ["O", 0.3441, 0.1479, 0.6362], ["O", 0.9161, 0.7402, 0.0287], ["O", 0.2008, 0.1776, 0.8043], ["O", 0.8851, 0.4162, 0.638], ["Y", 0.6461, 0.3142, 0.0904], ["O", 0.9506, 0.2458, 0.9024], ["O", 0.4624, 0.3327, 0.7685], ["Y", 0.294, 0.9015, 0.1614], ["O", 0.8975, 0.9643, 0.4623], ["O", 0.392, 0.7166, 0.1812], ["O", 0.9113, 0.8009, 0.2998], ["O", 0.6729, 0.654, 0.1075], ["Ta", 0.9102, 0.3857, 0.2499], ["O", 0.4314, 0.5697, 0.3689], ["O", 0.3831, 0.903, 0.3521], ["O", 0.8001, 0.2658, 0.1935], ["O", 0.1269, 0.9262, 0.4842], ["Y", 0.5408, 0.9929, 0.2863], ["O", 0.7607, 0.017, 0.1707], ["O", 0.9258, 0.4847, 0.867], ["Y", 0.5125, 0.2426, 0.5941], ["O", 0.1774, 0.4525, 0.8379], ["O", 0.4187, 0.0515, 0.8762], ["O", 0.9968, 0.0591, 0.2677], ["O", 0.7069, 0.6624, 0.8333], ["O", 0.575, 0.3645, 0.4479]]}, "structure_after_r2scan": {"lattice_angstrom": [[11.565, -0.195, 0.052], [-0.195, 11.406, -0.019], [0.052, -0.019, 11.307]], "sites_fractional": [["O", 0.2602, 0.0711, 0.25], ["Y", 0.0068, 0.2764, 0.5389], ["Y", 0.3393, 0.7261, 0.3874], ["O", 0.6912, 0.4195, 0.9297], ["O", 0.7419, 0.8194, 0.6324], ["O", 0.6597, 0.8664, 0.9872], ["O", 0.5496, 0.1671, 0.1761], ["Y", 0.4631, 0.283, 0.3045], ["O", 0.692, 0.6167, 0.471], ["O", 0.3695, 0.3848, 0.5421], ["Y", 0.2931, 0.05, 0.4577], ["O", 0.1166, 0.7027, 0.8023], ["O", 0.9433, 0.9096, 0.7659], ["O", 0.3928, 0.7747, 0.8478], ["O", 0.534, 0.4284, 0.1843], ["Y", 0.0406, 0.5342, 0.7127], ["O", 0.4634, 0.1342, 0.4234], ["O", 0.469, 0.9331, 0.1026], ["Y", 0.7723, 0.6265, 0.649], ["O", 0.3482, 0.9249, 0.6502], ["O", 0.1632, 0.2077, 0.4466], ["Y", 0.6273, 0.5818, 0.2828], ["O", 0.2415, 0.7171, 0.5828], ["O", 0.6767, 0.0079, 0.4361], ["Y", 0.7477, 0.3914, 0.4992], ["O", 0.6853, 0.0086, 0.791], ["O", 0.1335, 0.4089, 0.6013], ["O", 0.0434, 0.3971, 0.3501], ["Y", 0.5419, 0.4957, 0.8342], ["Y", 0.0741, 0.8205, 0.6474], ["Y", 0.2571, 0.6289, 0.9151], ["Y", 0.7665, 0.8447, 0.8273], ["O", 0.0005, 0.0155, 0.9886], ["O", 0.9558, 0.6744, 0.6148], ["O", 0.211, 0.5911, 0.3211], ["O", 0.1677, 0.9519, 0.7953], ["O", 0.7887, 0.472, 0.3095], ["Y", 0.7719, 0.8272, 0.1406], ["O", 0.0151, 0.2824, 0.1384], ["O", 0.6974, 0.2285, 0.6275], ["O", 0.9222, 0.1601, 0.6682], ["Y", 0.0536, 0.4036, 0.9824], ["Ta", 0.3734, 0.7537, 0.6761], ["O", 0.8666, 0.2692, 0.4079], ["Y", 0.8038, 0.3114, 0.796], ["Y", 0.0281, 0.0931, 0.8115], ["Y", 0.8852, 0.1413, 0.0581], ["O", 0.2916, 0.3497, 0.2618], ["Y", 0.7662, 0.0446, 0.6247], ["Y", 0.1485, 0.2096, 0.2566], ["O", 0.4762, 0.7373, 0.5497], ["Y", 0.5861, 0.0389, 0.9656], ["O", 0.1856, 0.5286, 0.0743], ["O", 0.1752, 0.7702, 0.0471], ["Y", 0.0937, 0.6514, 0.1899], ["Y", 0.2246, 0.4316, 0.4287], ["O", 0.6357, 0.8011, 0.2848], ["O", 0.4299, 0.5678, 0.9848], ["O", 0.4002, 0.5833, 0.7147], ["O", 0.6417, 0.4745, 0.6605], ["Y", 0.8018, 0.5791, 0.978], ["Y", 0.3573, 0.5218, 0.1712], ["O", 0.7217, 0.1832, 0.9619], ["Y", 0.0482, 0.8407, 0.9306], ["O", 0.1368, 0.826, 0.2787], ["Ta", 0.0185, 0.9185, 0.3541], ["O", 0.9426, 0.5061, 0.1298], ["Y", 0.508, 0.7499, 0.0319], ["Y", 0.8106, 0.1003, 0.3334], ["Y", 0.5016, 0.5342, 0.5437], ["Ta", 0.3052, 0.0496, 0.7655], ["Y", 0.2801, 0.3455, 0.7202], ["Y", 0.7439, 0.8193, 0.441], ["O", 0.3412, 0.1507, 0.6336], ["O", 0.8848, 0.7589, 0.9924], ["O", 0.2019, 0.1812, 0.8055], ["O", 0.8862, 0.4192, 0.6339], ["Y", 0.6488, 0.3084, 0.0876], ["O", 0.9513, 0.248, 0.902], ["O", 0.4602, 0.3349, 0.7717], ["Y", 0.2901, 0.9008, 0.1641], ["O", 0.8922, 0.9642, 0.4633], ["O", 0.3771, 0.7179, 0.1797], ["O", 0.9026, 0.8018, 0.2981], ["O", 0.6729, 0.6493, 0.1059], ["Ta", 0.9128, 0.3843, 0.2508], ["O", 0.444, 0.569, 0.3612], ["O", 0.3782, 0.9067, 0.3501], ["O", 0.8003, 0.2646, 0.1914], ["O", 0.1202, 0.9346, 0.4875], ["Y", 0.5407, 0.992, 0.2866], ["O", 0.7603, 0.0162, 0.1703], ["O", 0.9276, 0.4862, 0.8666], ["Y", 0.5106, 0.247, 0.5952], ["O", 0.1782, 0.4599, 0.8398], ["O", 0.418, 0.06, 0.8758], ["O", 0.9979, 0.0581, 0.269], ["O", 0.7029, 0.6532, 0.8302], ["O", 0.575, 0.3654, 0.4416]]}, "run_times": ["r²SCAN and HSE06 on the channel in our DFT code, 2 runs (3 to 12 atoms): 10 to 58 s each on 16 vCPUs (AMD EPYC).", "melt, quench and vibrations of the glass with PET-MAD, 6 runs (99 atoms): 1,136 to 1,350 s each on 4 vCPUs (AMD EPYC, Intel Xeon).", "r²SCAN relaxation of the glass in our DFT code, 6 runs (99 atoms): 85 to 481 s each on 16 vCPUs (AMD EPYC, Intel Xeon).", "levels of the glass in our DFT code, once with HSE06 and twice with dielectric-dependent PBE0, 6 runs (99 atoms): 173 to 335 s each on 16 vCPUs (AMD EPYC).", "melt and quench of the film with PET-MAD, 16 runs (126 atoms): 772 to 1,404 s each on 4 vCPUs (AMD EPYC, Intel Xeon).", "relaxation of the sheet on the film with PET-MAD and D3, 16 runs (162 atoms): 324 to 1,175 s each on 4 vCPUs (AMD EPYC, Intel Xeon).", "r²SCAN+rVV10 relaxation of the stack in our DFT code, 16 runs (162 atoms): 83 to 150 s each on 16 vCPUs (AMD EPYC)."]}